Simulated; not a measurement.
{"formula": "Tl3CeSe3", "space_group": "P2_1/m", "property": "relaxed structure and formation energy", "method": {"name": "r²SCAN+rVV10", "program": "our DFT code", "known_error": "On compounds with a large volume per atom in our tests, it missed measured formation enthalpies by 0.06 eV per atom and volumes by 1.7% on average. Its competing phases and elements may have used any of our builds. Put on one zero, their energies agreed within 0.13 meV per atom in nine of ten, but about one magnetic run in fifty ended in another state."}, "notes": ["A learned potential took the relaxation's first steps, and DFT finished it. No distortion of lower symmetry was looked for, except any that an order of spins or orbitals brings, so the crystal may be unstable against one.", "The values with spin–orbit coupling rest on a further run, with no atom moved and the spins started along c. All the others leave it out. In our tests on six compounds, our DFT code and VASP differed by 0.01 eV per atom on average in the coupling's effect on the formation energy.", "The hull is built from a list of measured and predicted phases of these elements, in the same method. Most of those were relaxed by a learned potential and then loosely by DFT, which in a few left the potential's cell as it was.", "Without spin–orbit coupling, which lowers free atoms of Tl, Pb, Bi and Po, the cohesive energy is too high.", "A label such as Tl1 counts that element's sites, in the structure's order.", "The formation energy is relative to hcp Tl, fcc Ce and trigonal Se.", "Our list of phases has no other structure of this formula, so none was compared.", "r²SCAN leaves the 4f electron of trivalent Ce at the Fermi level, which can make an insulator a metal. A partly filled 4f shell has several states in r²SCAN, and a calculation can end in one that is up to 0.1 eV per atom above the lowest.", "Its gap is called direct or indirect in the zone of the magnetic cell, which is twice as large as the crystal's primitive cell and folds its bands.", "Its band edges weren't searched for again with spin–orbit coupling, so its gap with that may be too wide. Its two gaps alone don't show whether spin–orbit coupling has inverted the bands.", "Beside the open 4f shell of trivalent Ce, Eu or Yb, the gap in r²SCAN+rVV10 usually opens at the 4f levels, and was 4 to 8 times too narrow in our tests on five oxides.", "With spin–orbit coupling a gap in r²SCAN+rVV10 is usually too narrow, unless the bands are inverted, so it needn't be nearer the real one than the gap without.", "r²SCAN+rVV10 can choose the wrong magnetic order, or give one to a crystal that really has none.", "The moment on Ce is the spin alone, without the orbital moment, which opposes the spin and is usually larger."], "caution": "Some of these results are doubtful; see the notes after them.", "values": {"formation_energy_eV_per_atom": -1.07, "energy_above_hull_meV_per_atom": 13, "cohesive_energy_eV_per_atom": 3.86, "band_gap_eV": 0.24, "gap_is_direct": true, "least_direct_gap_eV": 0.24, "density_g_per_cm3": 7.08, "volume_Å3_per_atom": 33.19, "magnetic_order": "antiferromagnetic", "kind_of_order_is_decided_in_this_method": false, "net_moment_μB_per_formula_unit": 0.0, "formation_energy_with_spin_orbit_eV_per_atom": -1.013, "band_gap_with_spin_orbit_eV": 0.12, "dimensions_of_bonding": 3, "is_polar": false, "nearest_neighbours_Å": {"Ce–Se": 2.93, "Tl–Se": 3.02}, "neighbours": {"Tl1": "5 Se (1 at 3.05, 2 at 3.27 and 2 at 3.29 Å)", "Tl2": "3 Se (2 at 3.02 and 1 at 3.04 Å) [TlSe₃ trigonal pyramid]", "Tl3": "4 Se (2 at 3.03, 1 at 3.19 and 1 at 3.41 Å) [TlSe₄, all to one side, with angles of 77, 85, 92 and 154°]", "Ce": "6 Se (1 at 2.93, 2 at 2.95 and 3 at 2.99 Å) [CeSe₆ octahedron, angles 86 to 95°]", "Se1": "2 Ce at 2.95 Å and 4 Tl (1 at 3.04, 1 at 3.05 and 2 at 3.29 Å)", "Se2": "3 Ce at 2.99 Å and 3 Tl (1 at 3.19 and 2 at 3.27 Å)", "Se3": "1 Ce at 2.93 Å and 5 Tl (2 at 3.02, 2 at 3.03 and 1 at 3.41 Å)"}, "shortest_distances_of_other_pairs_Å": {"Tl–Tl": 3.81}, "lowest_mixture_of_other_formulas": [{"formula": "TlCeSe2", "space_group": "R-3m", "share_of_atoms": 0.571, "formation_energy_eV_per_atom": -1.577, "structure_is_by_analogy": true}, {"formula": "Tl2Se", "space_group": "P3", "share_of_atoms": 0.429, "formation_energy_eV_per_atom": -0.424, "structure_is_by_analogy": true}], "energy_above_that_mixture_meV_per_atom": 13}, "structure": {"cell": {"a": 8.857, "b": 4.348, "c": 12.281, "beta": 100.75}, "sites": [["Tl", "2e", 0.0925, 0.25, 0.3489], ["Tl", "2e", 0.1996, 0.25, 0.8522], ["Tl", "2e", 0.6807, 0.25, 0.8914], ["Ce", "2e", 0.6059, 0.25, 0.3817], ["Se", "2e", 0.165, 0.25, 0.6015], ["Se", "2e", 0.6281, 0.25, 0.6273], ["Se", "2e", 0.5618, 0.25, 0.1396]], "relaxed_in": "r²SCAN+rVV10", "before_relaxation": {"source": "a calculated one from the Alexandria database", "space_group": "P2_1/m", "cell": {"a": 9.089, "b": 4.354, "c": 12.542, "beta": 90.93}, "sites": [["Tl", "2e", 0.1242, 0.25, 0.3697], ["Tl", "2e", 0.1546, 0.25, 0.8622], ["Tl", "2e", 0.6332, 0.25, 0.8727], ["Ce", "2e", 0.6215, 0.25, 0.3771], ["Se", "2e", 0.1568, 0.25, 0.6175], ["Se", "2e", 0.6019, 0.25, 0.614], ["Se", "2e", 0.6073, 0.25, 0.1429]]}}, "notes_on_the_results": {"notes": ["The crystal's relaxation moved far from the starting structure.", "Through its 5 Se, Tl1 shares edges with 4 Tl and 4 Ce, and corners with 5 Tl (Tl–Se–Tl 76 to 174°) and 4 Ce. Through its 3 Se, Tl2 shares edges with 1 Tl and 2 Ce, and corners with 9 Tl (Tl–Se–Tl 72 to 175°). Through its 4 Se, Tl3 shares edges with 3 Tl and 2 Ce, and corners with 8 Tl (Tl–Se–Tl 72 to 175°) and 2 Ce. Through its 6 Se, Ce shares edges with 8 Tl and 4 Ce, and corners with 6 Tl.", "The magnetic order is undecided, since the states that were compared may fill their orbitals differently."]}, "run_times": {"relaxation_and_ground_state": ["The learned potential PET-MAD, first guess at the structure, which DFT may not use (14 atoms): 10 s on 4 vCPUs (AMD EPYC).", "Our DFT code, r²SCAN+rVV10 single point (14 atoms, 24 k-points, spin-polarised): 4.7 min on 4 vCPUs (Intel Xeon).", "Our DFT code, r²SCAN+rVV10 single point, 19 runs (spin-polarised): from 22 s (14 atoms, 36 k-points, light settings) to 9.6 min (28 atoms, 18 k-points, light settings) on 16 vCPUs (Intel Xeon), summing to 80 min.", "Our DFT code, r²SCAN+rVV10 relaxation, 6 runs (spin-polarised): from 2.4 min (14 atoms, 48 k-points, 4 steps) to 14 min (14 atoms, 40 k-points, 16 steps) on 16 vCPUs, summing to 48 min.", "Our DFT code, r²SCAN+rVV10 single point (14 atoms, 30 k-points, light settings): 22 s on 4 vCPUs (Intel Xeon).", "Our DFT code, r²SCAN+rVV10 single point, 2 runs (28 atoms, spin-polarised, light settings): 31 s (18 k-points) and 62 s (36 k-points) on 16 vCPUs (Intel Xeon).", "Our DFT code, r²SCAN+rVV10 single point with band energies, 5 runs (28 atoms, spin-polarised): from 5.6 min (18 k-points, bands at 15 k-points) to 9.2 min (56 k-points, bands at 59 k-points) on 16 vCPUs (Intel Xeon), summing to 36 min.", "Our DFT code, r²SCAN+rVV10+SOC single point with band energies (28 atoms, 18 k-points, bands at 15 k-points): 76 min on 16 vCPUs (Intel Xeon).", "Together these used 65 vCPU-hours."]}}